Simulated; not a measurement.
{"formula": "Y6C2PSe3", "space_group": "C2/m", "property": "electric field gradients and quadrupole couplings", "method": {"name": "r²SCAN", "program": "dft", "known_error": "In our tests on 74 crystals, 83 quadrupole couplings of various elements lay typically 10% from the measured ones, and within 25% four times in five, though small ones can be far off."}, "notes": ["The gradients are for atoms at rest. Vzz is the tensor's principal value of largest size. A site's number counts its element's sites in the structure's order."], "caution": "Some of these results are doubtful; see the notes after them.", "structure": {"cell": {"a": 17.236, "b": 3.855, "c": 7.982, "beta": 105.36}, "sites": [["Y", "4i", 0.1675, 0, 0.1202], ["Y", "4i", 0.1783, 0, 0.5587], ["Y", "4i", 0.4825, 0, 0.7492], ["C", "4i", 0.3308, 0, 0.6634], ["P", "2a", 0, 0, 0], ["Se", "2c", 0, 0, 0.5], ["Se", "4i", 0.3372, 0, 0.1677]], "relaxed_in": "r²SCAN", "starting_structure": "a calculated one from the Alexandria database"}, "values": {"sites": {"Y1": {"Vzz_1e21_V_per_m2": -0.89, "asymmetry": 0.22}, "Y2": {"Vzz_1e21_V_per_m2": 1.84, "asymmetry": 0.34}, "Y3": {"Vzz_1e21_V_per_m2": -1.22, "asymmetry": 0.32}, "C": {"Vzz_1e21_V_per_m2": -0.31, "asymmetry": 0.53, "Vzz_axis": "towards a neighbouring Y"}, "P": {"Vzz_1e21_V_per_m2": -0.5, "asymmetry": 0.65}, "Se1": {"Vzz_1e21_V_per_m2": 3.4, "asymmetry": 0.32}, "Se2": {"Vzz_1e21_V_per_m2": 2.69, "asymmetry": 0.15}}}, "ground_state": {"method": "r²SCAN", "program": "dft", "energy_above_hull_meV_per_atom": 4, "magnetic_order": "none"}, "notes_on_the_results": {"notes": ["By Löwdin's projections, C's p orbital along the axis of Vzz holds 1.18 electrons, and the two across it 1.17 each on average. These counts move charge from anions to cations, so they compare only between sites with like neighbours, and to about 0.03 electron. In our tests an imbalance of under 0.2 electron followed the gradient poorly.", "At Y1, Y2, Y3, P, Se1 and Se2, a coarser mesh of k-points may change the gradient by up to a quarter, or by 0.04 × 10²¹ V/m² where it is small."]}, "run_times": {"this_property": ["r²SCAN single point with electric field gradients, 2 runs (12 atoms): 12 s (405 k-points) and 17 s (756 k-points) on 16 vCPUs (AMD EPYC).", "r²SCAN single point (12 atoms, 405 k-points): 19 s on 16 vCPUs (AMD EPYC).", "Together these used 13 vCPU-minutes."]}}